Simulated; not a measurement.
{"conductor": "NiSi2 (fluorite)", "boundary": "Σ9 (221)[1-10] symmetric tilt boundary", "disorientation_deg": 38.9, "series": ["The resistance of grain boundaries in NiSi2 (fluorite): symmetric tilt about [1-10]", "The resistance of grain boundaries in NiSi2 (fluorite): the misorientation of the (114) twin, on other planes through [1-10]", "The resistance of the Σ9 (221)[1-10] symmetric tilt boundary in cubic conductors"], "method": "Landauer transmission at zero bias between two semi-infinite perfect crystals, from plane-wave PAW DFT in our DFT code, in r²SCAN, PBEsol and LAK (the meta-GGA of Lebeda, Aschebrock and Kümmel), all on one structure. The junction's potential comes from a slab of 177 atoms, with about 15 Å or more of each crystal, k-points that span 38 Å or more, a Gaussian smearing of 0.1 eV and no search for lower electronic states. The program then solved that slab again with Fermi–Dirac occupations at 300 K, on k-points that it chose for an error of 1% in the resistance (168 inequivalent ones in r²SCAN, where the table of runs counts the first run's). Each crystal's potential comes from a bulk run of its own. The plane waves fade out smoothly around 480 eV in r²SCAN, 360 eV in PBEsol and 570 eV in LAK. The conductance per area, G, is averaged over the electrons' energies at 300 K, with the atoms at rest, and is summed over 618 inequivalent k-points in r²SCAN, which the program refined. With G₁ and G₂ the perfect crystals' ballistic conductances, the specific resistance is 1/G − (1/G₁ + 1/G₂)/2, a formula that takes the arriving electrons' directions to be randomised. 1 fΩ m² is 10⁻¹⁵ Ω m².", "structure_found_by": "The clean boundary is flat, ordered and at 0 K. 1,011 trials on interatomic potentials, ranked by the learned potential PET-MAD, proposed its forms, at the crystal's own composition. r²SCAN relaxed the best in a periodic bicrystal, whose boundaries are about 12 Å apart, and this is the lowest that ended soundly, or the simplest that ties with it. It was then set between two perfect crystals at r²SCAN's lattice, which were held at the offset of that bicrystal's grains, and r²SCAN relaxed the 24 Å between them again, in a slab with about 7 Å or more of each.", "tests": "On 15 ordered grain boundaries in 11 conductors, 25 Å of each crystal in the slab changed the resistance by at most 0.5%. Relaxing a region about 10 Å thicker around each of those boundaries changed its resistance by at most 2%. As a second code, SIESTA with TBtrans repeated 200 of our smaller ordered boundaries in PBEsol, on the same structures and by the same formula. Of those, 95 had a guest, and 183 were drawn at random. It gave no result on 2 more. Our DFT code's whole resistance differed from SIESTA's by a median 1.3%, and by at most 20%.", "lab_check": "We found no usable measurement of the resistance of a boundary or fault in such a compound. On elemental metals' clean boundaries this method missed its lab check, as in earlier studies, since real polycrystals resisted up to several times as much.", "results": {"r²SCAN": {"specific_resistance_fOhm_m2": 2.45, "conductance_per_fOhm_m2": 0.2366, "perfect_crystal's_ballistic_conductance_per_fOhm_m2": 0.564, "percent_of_channels_reflected": 58.0, "program's_estimate_of_the_k_sum's_error_in_the_conductance_percent": 0.6}, "PBEsol": {"specific_resistance_fOhm_m2": 2.34, "conductance_per_fOhm_m2": 0.2501, "perfect_crystal's_ballistic_conductance_per_fOhm_m2": 0.602, "percent_of_channels_reflected": 58.5, "program's_estimate_of_the_k_sum's_error_in_the_conductance_percent": 0.8}, "LAK": {"specific_resistance_fOhm_m2": 2.66, "conductance_per_fOhm_m2": 0.2223, "perfect_crystal's_ballistic_conductance_per_fOhm_m2": 0.543, "percent_of_channels_reflected": 59.0, "program's_estimate_of_the_k_sum's_error_in_the_conductance_percent": 0.7}}, "range_across_methods_as_percent_of_their_mean": 12.9, "resistivity_that_one_such_boundary_across_a_line_every_10_nm_would_add_uOhm_cm": {"r²SCAN": 24.5, "PBEsol": 23.4, "LAK": 26.6}, "copper_calculated_likewise": {"boundary": "Σ5 (210)[001] symmetric tilt boundary", "specific_resistance_fOhm_m2": {"r²SCAN": 0.142, "PBEsol": 0.14, "LAK": 0.146}, "this_boundary's_over_that": {"r²SCAN": 17, "PBEsol": 17, "LAK": 18}}, "the_boundary": {"about": "In r²SCAN, for the clean boundary in the periodic bicrystal. A bond joins unlike atoms within 2.92 Å. An atom is disturbed if its neighbours lie, as a root mean square, over a tenth of the shortest bond from their places in either grain.", "lattice_constants_A": [5.386, 5.386, 5.386], "energy_J_m2": 0.744, "excess_volume_A3_per_A2": 0.24, "repeat's_area_A2": 43.5, "the_boundary's_plane_is": "no mirror or glide plane", "disturbed_atoms_per_nm2": 50.6, "net_bonds_missing_per_nm2": 9.2, "shortest_distances_A": {"bicrystal": {"Ni–Ni": 3.22, "Ni–Si": 2.21, "Si–Si": 2.32}, "bulk": {"Ni–Ni": 3.81, "Ni–Si": 2.33, "Si–Si": 2.69}}}, "its_electrons": {"method": "r²SCAN", "percent_reflected_at_0.15_eV_below_the_Fermi_level_at_it_and_0.15_eV_above": [65, 58, 55], "least_and_most_Bader_charge_e": {"between_the_crystals": {"Ni": [-1.04, -0.88], "Si": [0.3, 0.6]}, "in_the_lower_crystal": {"Ni": -0.99, "Si": 0.5}}}, "structure": {"repeat_in_the_plane_A": [[3.8085, 0.0, 0.0], [0.0, 11.4256, 0.0]], "lower_crystal": {"fills_the_heights_below_A": 0.324, "vectors_A": [[-3.8085, 0.0, 0.0], [0.0, -11.4256, 0.0], [1.9043, 3.1738, 0.8977]], "atoms_A": [["Ni", 0.0, 8.553, 5.934], ["Si", 0.0, 7.918, 8.178], ["Si", 0.0, 6.649, 12.667]]}, "atoms_between_A": [["Ni", 0.0, 0.93, 0.553], ["Si", 1.904, 11.084, 1.006], ["Si", 0.0, 5.381, 0.992], ["Ni", 1.904, 4.117, 1.452], ["Si", 0.0, 2.846, 1.881], ["Si", 1.904, 8.543, 1.893], ["Ni", 0.0, 7.268, 2.356], ["Si", 1.904, 6.009, 2.827], ["Si", 0.0, 0.297, 2.791], ["Ni", 1.904, 10.44, 3.256], ["Si", 0.0, 9.166, 3.703], ["Si", 1.904, 3.497, 3.699], ["Ni", 0.0, 2.222, 4.111], ["Si", 1.904, 0.96, 4.537], ["Si", 0.0, 6.64, 4.613], ["Ni", 1.904, 5.378, 5.108], ["Si", 0.0, 4.105, 5.498], ["Si", 1.904, 9.808, 5.49], ["Ni", 0.0, 8.527, 5.971], ["Si", 0.0, 1.604, 6.348], ["Si", 1.904, 7.276, 6.462], ["Ni", 1.904, 0.347, 6.758], ["Si", 0.0, 10.508, 7.174], ["Si", 1.904, 4.768, 7.373], ["Ni", 0.0, 3.461, 7.746], ["Si", 1.904, 2.204, 8.164], ["Si", 0.0, 7.914, 8.25], ["Ni", 1.904, 6.665, 8.776], ["Si", 1.904, 11.124, 8.998], ["Si", 0.0, 5.381, 9.097], ["Ni", 0.0, 9.91, 9.334], ["Si", 1.904, 8.681, 9.881], ["Si", 0.0, 2.813, 10.011], ["Ni", 1.904, 1.554, 10.394], ["Si", 0.0, 0.315, 10.733], ["Si", 1.904, 6.055, 11.156], ["Ni", 0.0, 4.725, 11.245], ["Si", 1.904, 3.469, 11.634], ["Si", 1.904, 9.209, 12.145], ["Ni", 0.0, 10.463, 12.559], ["Si", 1.904, 0.357, 12.627], ["Si", 0.0, 6.063, 13.029], ["Ni", 1.904, 7.286, 13.38], ["Si", 0.0, 8.55, 13.769], ["Si", 1.904, 2.976, 13.897], ["Ni", 0.0, 4.218, 14.408], ["Si", 0.0, 11.12, 14.695], ["Si", 1.904, 5.432, 14.768], ["Ni", 1.904, 0.979, 15.022], ["Si", 0.0, 2.228, 15.525], ["Si", 1.904, 7.94, 15.609], ["Ni", 0.0, 9.194, 16.037], ["Si", 1.904, 10.502, 16.408], ["Si", 0.0, 4.819, 16.58], ["Ni", 1.904, 6.079, 17.008], ["Si", 1.904, 1.594, 17.321], ["Si", 0.0, 7.338, 17.428], ["Ni", 0.0, 2.85, 17.797], ["Si", 1.904, 4.123, 18.282], ["Si", 0.0, 9.844, 18.281], ["Ni", 1.904, 11.119, 18.67], ["Si", 0.0, 0.958, 19.154], ["Si", 1.904, 6.699, 19.233], ["Ni", 0.0, 7.962, 19.666], ["Si", 1.904, 9.238, 20.077], ["Si", 0.0, 3.487, 20.065], ["Ni", 1.904, 4.758, 20.516], ["Si", 0.0, 6.038, 20.986], ["Si", 1.904, 0.326, 20.949], ["Ni", 0.0, 1.588, 21.409], ["Si", 1.904, 2.863, 21.878], ["Si", 0.0, 8.59, 21.897], ["Ni", 1.904, 9.863, 22.324], ["Si", 0.0, 11.126, 22.781], ["Si", 1.904, 5.4, 22.769], ["Ni", 0.0, 6.674, 23.223], ["Si", 1.904, 7.951, 23.677], ["Si", 0.0, 2.232, 23.661]], "upper_crystal": {"fills_the_heights_above_A": 23.901, "vectors_A": [[3.8085, 0.0, 0.0], [0.0, 11.4256, 0.0], [-1.9043, -3.1738, 0.8977]], "atoms_A": [["Ni", 0.0, 2.873, 17.842], ["Si", 0.0, 3.507, 20.086], ["Si", 0.0, 4.777, 24.574]]}}, "run_times": ["r²SCAN relaxation between two leads, in our DFT code (126 atoms): 19 s on one H200.", "r²SCAN transmission in our DFT code (177 atoms): 389 s on one H200.", "PBEsol transmission in our DFT code (177 atoms): 235 s on one H200.", "LAK transmission in our DFT code (177 atoms): 479 s on one H200."]}